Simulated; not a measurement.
{"formula": "ZnCl2", "space_group": "I-42d", "property": "band gap", "method": {"name": "HSE06, without phonons or spin–orbit coupling, but for the values that name the coupling", "program": "dft", "known_error": "In our tests on ten ionic halides to which it gave 4 to 6 eV, HSE06 was 1.1 to 2.6 eV narrower than the measured band gap."}, "values": {"band_gap_eV": 5.59, "gap_type": "direct", "valence_top_at": "Γ", "conduction_bottom_at": "Γ", "least_direct_gap_eV": 5.59, "band_gap_with_spin_orbit_eV": 5.57}, "structure": {"cell": {"a": 5.287, "c": 10.303}, "sites": [["Zn", "4a", 0, 0, 0], ["Cl", "8d", 0.2503, 0.25, 0.125]], "relaxed_in": "r²SCAN+rVV10", "starting_structure": "a calculated one from the Materials Project"}, "ground_state": {"method": "r²SCAN+rVV10", "program": "dft", "energy_above_hull_meV_per_atom": 0, "band_gap_eV": 4.6, "magnetic_order": "none"}, "notes_on_the_results": {"notes": ["The gap with spin–orbit coupling is HSE06's, less the 0.02 eV that the coupling takes from the gap in r²SCAN on this structure."]}, "run_times": {"this_property": ["HSE06 single point with band energies (6 atoms, 32 k-points, bands at 2 k-points): 9 s on 16 vCPUs (AMD EPYC).", "r²SCAN single point, 2 runs (6 atoms): 5 s (75 k-points) and 5 s (245 k-points) on 4 vCPUs (AMD EPYC).", "r²SCAN single point with band energies, 2 runs (6 atoms, 75 k-points): 5 s (bands at 55 k-points) and 5 s (bands at 3 k-points) on 4 vCPUs (AMD EPYC).", "r²SCAN+SOC single point with band energies (6 atoms, 75 k-points, with a search for the band edges over many further k-points): 13 s on 16 vCPUs (AMD EPYC).", "Together these used 7.2 vCPU-minutes.", "Of these, the runs added for a study of the band edges with spin–orbit coupling (methods run: r²SCAN, r²SCAN+SOC) used 4.8 vCPU-minutes.", "A calculation may also rest on runs that weren't added for it."]}}